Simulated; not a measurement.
{"formula": "Ni2AlSi", "space_group": "P2_1", "property": "Bader charges", "method": {"name": "r²SCAN, with Bader's analysis of the density", "program": "our DFT code", "known_error": "In our tests on over 100 crystals, our DFT code's and VASP's mean charges of an element differed by 0.01 e in the median, and by about 0.3 e at most, in perchlorates, where our DFT code's match a calculation with all the electrons."}, "notes": ["Sites are numbered by element in the order of the structure's list, and are given only where an element's atoms differ by 0.05 e or more.", "A Bader charge is not an oxidation state: in a salt it's usually smaller, and in an alloy it also counts how the atoms share the space.", "Our own script averages the atoms' charges, and gives any maximum of the density on a bond between two like atoms of a non-metal or metalloid to those atoms.", "Electrons between the atoms, as in an electride, count as an atom's unless the density has a maximum there."], "structure": {"cell": {"a": 4.476, "b": 4.536, "c": 4.517, "beta": 91.87}, "sites": [["Ni", "2a", 0.0953, 0, 0.159], ["Ni", "2a", 0.3871, 0.7897, 0.6408], ["Al", "2a", 0.406, 0.2914, 0.847], ["Si", "2a", 0.1012, 0.4876, 0.3396]], "relaxed_in": "r²SCAN", "starting_structure": "a calculated one from the Materials Project"}, "values": {"mean_charges_e": {"Ni": -1.06, "Al": 2.03, "Si": 0.09}, "charges_of_unlike_sites_e": {"Ni1": -0.95, "Ni2": -1.17}, "mean_basin_volumes_Å3": {"Ni": 14.1, "Al": 5.1, "Si": 12.6}}, "ground_state": {"method": "r²SCAN", "program": "our DFT code", "energy_above_hull_meV_per_atom": 12, "magnetic_order": "none"}, "notes_on_the_results": {"notes": ["The remaining notes are on the crystal's structure and ground state.", "The crystal lies 12 meV per atom above another structure of this formula, one from Alexandria in space group P6_3/mmc."]}, "run_times": {"this_property": ["Our DFT code, r²SCAN single point with Bader charges (8 atoms, 972 k-points): 30 s on 16 vCPUs (AMD EPYC)."]}}